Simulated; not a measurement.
{"series": "Ions by the loss of X from GeX3, in the gas", "what_changes": "the ligand X", "about": "These values are gathered from the members' own records, and the series may have further members that aren't given here. A pair of members is compared in the methods that have both. The methods disagree on it if two put it in opposite orders, each by more than any stated margin, and it's otherwise too close to tell if one is within that margin. Signs are counted likewise. A percentage is null where the mean size is within the margin. Agreement between methods doesn't show that they're right.", "quantities": [{"quantity": "the threshold at 0 K of dissociative attachment, with the electron on what is lost, in eV", "methods_and_checks": ["A threshold is the least energy that an electron has to bring for the parts at rest, with no barrier or resonance calculated, and a negative one means that the step gives out energy. Single points in PySCF, in a triple-zeta basis with diffuse functions (quadruple zeta for CCSD(T)), on ωB97X-D3(BJ) structures, with a shared spin–orbit shift and, unless the value is vertical, zero-point energy. A member may never have been made. Each ion has the lowest form that any start reached. Other isomers weren't searched for, and may lie lower. Thresholds of attachment aren't checked against measurements."], "members": [{"member": "e⁻ + GeH3 → GeH2 + H⁻ (X = H)", "ωB97M-V": 1.6, "PBE0-D3(BJ)": 1.87, "r²SCAN-D4": 1.93, "B2GP-PLYP-D3(BJ)": 1.9, "CCSD(T)": 1.72}, {"member": "e⁻ + GeMe3 → GeMe2 + CH3⁻ (X = Me)", "note": "GeMe2 keeps 1 imaginary mode, of up to 65i cm⁻¹, which pushing the atoms that way didn't remove.", "ωB97M-V": 1.95, "PBE0-D3(BJ)": 2.2, "r²SCAN-D4": 2.19, "B2GP-PLYP-D3(BJ)": 2.1, "CCSD(T)": 2.0}, {"member": "e⁻ + GeEt3 → GeEt2 + C2H5⁻ (X = Et)", "ωB97M-V": 2.12, "PBE0-D3(BJ)": 2.35, "r²SCAN-D4": 2.34, "B2GP-PLYP-D3(BJ)": 2.28, "CCSD(T)": 2.19}, {"member": "e⁻ + Ge(vinyl)3 → Ge(vinyl)2 + C2H3⁻ (X = vinyl, vinyl)", "ωB97M-V": 1.52, "PBE0-D3(BJ)": 1.84, "r²SCAN-D4": 1.87, "B2GP-PLYP-D3(BJ)": 1.69, "CCSD(T)": 1.67}, {"member": "e⁻ + Ge(SiH3)3 → Ge(SiH3)2 + SiH3⁻ (X = SiH3, silyl)", "ωB97M-V": 0.86, "PBE0-D3(BJ)": 1.09, "r²SCAN-D4": 1.16, "B2GP-PLYP-D3(BJ)": 1.17, "CCSD(T)": 0.99}, {"member": "e⁻ + GeF3 → GeF2 + F⁻ (X = F)", "ωB97M-V": -0.57, "PBE0-D3(BJ)": -0.37, "r²SCAN-D4": -0.23, "B2GP-PLYP-D3(BJ)": -0.5, "CCSD(T)": -0.48}, {"member": "e⁻ + GeCl3 → GeCl2 + Cl⁻ (X = Cl)", "ωB97M-V": -1.7, "PBE0-D3(BJ)": -1.49, "r²SCAN-D4": -1.45, "B2GP-PLYP-D3(BJ)": -1.6, "CCSD(T)": -1.64}, {"member": "e⁻ + GeBr3 → GeBr2 + Br⁻ (X = Br)", "ωB97M-V": -1.85, "PBE0-D3(BJ)": -1.65, "r²SCAN-D4": -1.62, "B2GP-PLYP-D3(BJ)": -1.74, "CCSD(T)": -1.84}, {"member": "e⁻ + GeI3 → GeI2 + I⁻ (X = I)", "ωB97M-V": -1.97, "PBE0-D3(BJ)": -1.76, "r²SCAN-D4": -1.77, "B2GP-PLYP-D3(BJ)": -1.8, "CCSD(T)": -1.95}, {"member": "e⁻ + Ge(NH2)3 → Ge(NH2)2 + NH2⁻ (X = NH2, amido)", "ωB97M-V": 0.72, "PBE0-D3(BJ)": 0.96, "r²SCAN-D4": 0.96, "B2GP-PLYP-D3(BJ)": 0.79, "CCSD(T)": 0.72}, {"member": "e⁻ + Ge(NMe2)3 → Ge(NMe2)2 + NMe2⁻ (X = NMe2, dimethylamido)", "ωB97M-V": 0.53, "PBE0-D3(BJ)": 0.66, "r²SCAN-D4": 0.64, "B2GP-PLYP-D3(BJ)": 0.62}, {"member": "e⁻ + Ge(OH)3 → Ge(OH)2 + OH⁻ (X = OH, hydroxo)", "ωB97M-V": 0.29, "PBE0-D3(BJ)": 0.5, "r²SCAN-D4": 0.56, "B2GP-PLYP-D3(BJ)": 0.33, "CCSD(T)": 0.3}, {"member": "e⁻ + Ge(OMe)3 → Ge(OMe)2 + OCH3⁻ (X = OMe, methoxo)", "ωB97M-V": -0.08, "PBE0-D3(BJ)": 0.06, "r²SCAN-D4": 0.12, "B2GP-PLYP-D3(BJ)": 0.02, "CCSD(T)": 0.01}, {"member": "e⁻ + Ge(OEt)3 → Ge(OEt)2 + OEt⁻ (X = OEt, ethoxo)", "ωB97M-V": -0.17, "PBE0-D3(BJ)": -0.05, "r²SCAN-D4": -0.01, "B2GP-PLYP-D3(BJ)": -0.08}, {"member": "e⁻ + Ge(SH)3 → Ge(SH)2 + SH⁻ (X = SH, sulfanyl)", "ωB97M-V": -0.98, "PBE0-D3(BJ)": -0.75, "r²SCAN-D4": -0.76, "B2GP-PLYP-D3(BJ)": -0.85, "CCSD(T)": -0.96}], "agreement": {"margin": 0.05, "all methods": {"on_each_member's_sign": {"agree": 13, "disagree": 1, "too_close_to_tell": 1}, "on_each_pair's_order": {"agree": 104, "disagree": 0, "too_close_to_tell": 1}}, "PBE0-D3(BJ) against ωB97M-V": {"on_each_member's_sign": {"agree": 13, "disagree": 1, "too_close_to_tell": 1}, "on_each_pair's_order": {"agree": 104, "disagree": 0, "too_close_to_tell": 1}, "mean_difference": 0.213, "mean_absolute_difference_as_percent_of_the_mean_size": 18.9, "mean_absolute_difference_in_changes_between_members_as_percent_of_their_mean_size": 3.7}, "r²SCAN-D4 against ωB97M-V": {"on_each_member's_sign": {"agree": 13, "disagree": 1, "too_close_to_tell": 1}, "on_each_pair's_order": {"agree": 105, "disagree": 0}, "mean_difference": 0.244, "mean_absolute_difference_as_percent_of_the_mean_size": 21.6, "mean_absolute_difference_in_changes_between_members_as_percent_of_their_mean_size": 4.8}, "B2GP-PLYP-D3(BJ) against ωB97M-V": {"on_each_member's_sign": {"agree": 14, "disagree": 0, "too_close_to_tell": 1}, "on_each_pair's_order": {"agree": 105, "disagree": 0}, "mean_difference": 0.137, "mean_absolute_difference_as_percent_of_the_mean_size": 12.2, "mean_absolute_difference_in_changes_between_members_as_percent_of_their_mean_size": 5.2}, "CCSD(T) against ωB97M-V": {"on_each_member's_sign": {"agree": 12, "disagree": 0, "too_close_to_tell": 1}, "on_each_pair's_order": {"agree": 77, "disagree": 0, "too_close_to_tell": 1}, "mean_difference": 0.0631, "mean_absolute_difference_as_percent_of_the_mean_size": 5.1, "mean_absolute_difference_in_changes_between_members_as_percent_of_their_mean_size": 3.4}}}, {"quantity": "the threshold at 0 K of dissociative ionisation, in eV", "methods_and_checks": ["A threshold is the least energy that an electron has to bring for the parts at rest, with no barrier or resonance calculated, and a negative one means that the step gives out energy. Single points in PySCF, in a triple-zeta basis with diffuse functions (quadruple zeta for CCSD(T)), on ωB97X-D3(BJ) structures, with a shared spin–orbit shift and, unless the value is vertical, zero-point energy. A member may never have been made. Each ion has the lowest form that any start reached. Other isomers weren't searched for, and may lie lower. The check that follows covers only the members that are marked as within it. On 16 measured thresholds of dissociative ionisation (of halomethanes, three hydrides and three carbonyls), ωB97M-V is off by a mean of 0.25 eV (2.1%), which passes the limit of 3% that was set beforehand, as do its trends."], "members": [{"member": "e⁻ + GeH3 → GeH2⁺ (as loosely held pieces) + H + 2 e⁻ (X = H)", "note": "GeH2⁺ has 2 stretched or broken Ge–H bonds (2.19 Å) and 1 new H–H contact at a bonding distance (0.77 Å). Without the long bonds, its pieces are Ge (Hirshfeld charge +0.82) and H2 (Hirshfeld charge +0.18). So this value isn't comparable with an intact ion's.", "ωB97M-V": 11.1, "PBE0-D3(BJ)": 11.25, "r²SCAN-D4": 11.51, "B2GP-PLYP-D3(BJ)": 11.15, "CCSD(T)": 11.33}, {"member": "e⁻ + GeMe3 → GeMe2⁺ + CH3 + 2 e⁻ (X = Me)", "ωB97M-V": 9.85, "PBE0-D3(BJ)": 9.86, "r²SCAN-D4": 9.78, "B2GP-PLYP-D3(BJ)": 9.85, "CCSD(T)": 10.01}, {"member": "e⁻ + GeEt3 → GeEt2⁺ + C2H5 + 2 e⁻ (X = Et)", "ωB97M-V": 9.45, "PBE0-D3(BJ)": 9.39, "r²SCAN-D4": 9.31, "B2GP-PLYP-D3(BJ)": 9.47, "CCSD(T)": 9.66}, {"member": "e⁻ + Ge(vinyl)3 → Ge(vinyl)2⁺ + C2H3 + 2 e⁻ (X = vinyl, vinyl)", "ωB97M-V": 10.07, "PBE0-D3(BJ)": 10.08, "r²SCAN-D4": 10.02, "B2GP-PLYP-D3(BJ)": 10.09, "CCSD(T)": 10.29}, {"member": "e⁻ + Ge(SiH3)3 → Ge(SiH3)2⁺ + SiH3 + 2 e⁻ (X = SiH3, silyl)", "ωB97M-V": 10.07, "PBE0-D3(BJ)": 10.13, "r²SCAN-D4": 10.15, "B2GP-PLYP-D3(BJ)": 10.11, "CCSD(T)": 10.22}, {"member": "e⁻ + GeF3 → GeF2⁺ + F + 2 e⁻ (X = F)", "ωB97M-V": 14.31, "PBE0-D3(BJ)": 14.27, "r²SCAN-D4": 14.42, "B2GP-PLYP-D3(BJ)": 14.36, "CCSD(T)": 14.46}, {"member": "e⁻ + GeCl3 → GeCl2⁺ + Cl + 2 e⁻ (X = Cl)", "ωB97M-V": 12.02, "PBE0-D3(BJ)": 12.06, "r²SCAN-D4": 12.12, "B2GP-PLYP-D3(BJ)": 11.99, "CCSD(T)": 12.04}, {"member": "e⁻ + GeBr3 → GeBr2⁺ + Br + 2 e⁻ (X = Br)", "ωB97M-V": 11.01, "PBE0-D3(BJ)": 11.15, "r²SCAN-D4": 11.21, "B2GP-PLYP-D3(BJ)": 11.08, "CCSD(T)": 11.08}, {"member": "e⁻ + GeI3 → GeI2⁺ (rearranged) + I + 2 e⁻ (X = I)", "note": "GeI2⁺ has 1 new I–I contact at a bonding distance (3.13 Å). So this value isn't comparable with an intact ion's.", "ωB97M-V": 9.86, "PBE0-D3(BJ)": 10.03, "r²SCAN-D4": 10.07, "B2GP-PLYP-D3(BJ)": 9.96, "CCSD(T)": 9.92}, {"member": "e⁻ + Ge(NH2)3 → Ge(NH2)2⁺ + NH2 + 2 e⁻ (X = NH2, amido)", "ωB97M-V": 10.08, "PBE0-D3(BJ)": 10.04, "r²SCAN-D4": 9.98, "B2GP-PLYP-D3(BJ)": 10.08, "CCSD(T)": 10.17}, {"member": "e⁻ + Ge(NMe2)3 → Ge(NMe2)2⁺ + NMe2 + 2 e⁻ (X = NMe2, dimethylamido)", "ωB97M-V": 8.34, "PBE0-D3(BJ)": 8.26, "r²SCAN-D4": 8.15, "B2GP-PLYP-D3(BJ)": 8.4}, {"member": "e⁻ + Ge(OH)3 → Ge(OH)2⁺ + OH + 2 e⁻ (X = OH, hydroxo)", "ωB97M-V": 11.71, "PBE0-D3(BJ)": 11.66, "r²SCAN-D4": 11.69, "B2GP-PLYP-D3(BJ)": 11.75, "CCSD(T)": 11.86}, {"member": "e⁻ + Ge(OMe)3 → Ge(OMe)2⁺ (rearranged) + OCH3 + 2 e⁻ (X = OMe, methoxo)", "note": "Ge(OMe)2⁺ has 1 stretched or broken C–H bond (2.29 Å) and 1 new O–H contact at a bonding distance (0.98 Å). So this value isn't comparable with an intact ion's.", "ωB97M-V": 10.26, "PBE0-D3(BJ)": 10.23, "r²SCAN-D4": 10.33, "B2GP-PLYP-D3(BJ)": 10.43, "CCSD(T)": 10.56}, {"member": "e⁻ + Ge(OEt)3 → Ge(OEt)2⁺ (rearranged) + OEt + 2 e⁻ (X = OEt, ethoxo)", "note": "Ge(OEt)2⁺ has 1 stretched or broken C–H bond (2.18 Å) and 1 new O–H contact at a bonding distance (0.98 Å). So this value isn't comparable with an intact ion's. OEt keeps 1 imaginary mode, of up to 64i cm⁻¹, which pushing the atoms that way didn't remove.", "ωB97M-V": 9.93, "PBE0-D3(BJ)": 9.84, "r²SCAN-D4": 9.92, "B2GP-PLYP-D3(BJ)": 10.12}, {"member": "e⁻ + Ge(SH)3 → Ge(SH)2⁺ + SH + 2 e⁻ (X = SH, sulfanyl)", "ωB97M-V": 10.24, "PBE0-D3(BJ)": 10.31, "r²SCAN-D4": 10.29, "B2GP-PLYP-D3(BJ)": 10.24, "CCSD(T)": 10.29}], "agreement": {"margin": 0.05, "all methods": {"on_each_member's_sign": {"agree": 15, "disagree": 0}, "on_each_pair's_order": {"agree": 92, "disagree": 5, "too_close_to_tell": 8}}, "PBE0-D3(BJ) against ωB97M-V": {"on_each_member's_sign": {"agree": 15, "disagree": 0}, "on_each_pair's_order": {"agree": 96, "disagree": 1, "too_close_to_tell": 8}, "mean_difference": 0.0173, "mean_absolute_difference_as_percent_of_the_mean_size": 0.7, "mean_absolute_difference_in_changes_between_members_as_percent_of_their_mean_size": 6.9}, "r²SCAN-D4 against ωB97M-V": {"on_each_member's_sign": {"agree": 15, "disagree": 0}, "on_each_pair's_order": {"agree": 97, "disagree": 2, "too_close_to_tell": 6}, "mean_difference": 0.0433, "mean_absolute_difference_as_percent_of_the_mean_size": 1.1, "mean_absolute_difference_in_changes_between_members_as_percent_of_their_mean_size": 12.3}, "B2GP-PLYP-D3(BJ) against ωB97M-V": {"on_each_member's_sign": {"agree": 15, "disagree": 0}, "on_each_pair's_order": {"agree": 97, "disagree": 0, "too_close_to_tell": 8}, "mean_difference": 0.052, "mean_absolute_difference_as_percent_of_the_mean_size": 0.5, "mean_absolute_difference_in_changes_between_members_as_percent_of_their_mean_size": 4.7}, "CCSD(T) against ωB97M-V": {"on_each_member's_sign": {"agree": 13, "disagree": 0}, "on_each_pair's_order": {"agree": 72, "disagree": 0, "too_close_to_tell": 6}, "mean_difference": 0.143, "mean_absolute_difference_as_percent_of_the_mean_size": 1.3, "mean_absolute_difference_in_changes_between_members_as_percent_of_their_mean_size": 7.2}}}, {"quantity": "the threshold at 0 K of dissociative attachment, with the electron on what remains, in eV", "methods_and_checks": ["A threshold is the least energy that an electron has to bring for the parts at rest, with no barrier or resonance calculated, and a negative one means that the step gives out energy. Single points in PySCF, in a triple-zeta basis with diffuse functions (quadruple zeta for CCSD(T)), on ωB97X-D3(BJ) structures, with a shared spin–orbit shift and, unless the value is vertical, zero-point energy. A member may never have been made. Each ion has the lowest form that any start reached. Other isomers weren't searched for, and may lie lower. Thresholds of attachment aren't checked against measurements."], "members": [{"member": "e⁻ + GeH3 → GeH2⁻ + H (X = H)", "ωB97M-V": 1.35, "PBE0-D3(BJ)": 1.29, "r²SCAN-D4": 1.31, "B2GP-PLYP-D3(BJ)": 1.38, "CCSD(T)": 1.38}, {"member": "e⁻ + GeMe3 → GeMe2⁻ + CH3 (X = Me)", "ωB97M-V": 1.54, "PBE0-D3(BJ)": 1.55, "r²SCAN-D4": 1.37, "B2GP-PLYP-D3(BJ)": 1.55, "CCSD(T)": 1.52}, {"member": "e⁻ + GeEt3 → GeEt2⁻ + C2H5 (X = Et)", "ωB97M-V": 1.31, "PBE0-D3(BJ)": 1.29, "r²SCAN-D4": 1.1, "B2GP-PLYP-D3(BJ)": 1.35, "CCSD(T)": 1.32}, {"member": "e⁻ + Ge(vinyl)3 → Ge(vinyl)2⁻ + C2H3 (X = vinyl, vinyl)", "ωB97M-V": 1.31, "PBE0-D3(BJ)": 1.3, "r²SCAN-D4": 1.11, "B2GP-PLYP-D3(BJ)": 1.4, "CCSD(T)": 1.36}, {"member": "e⁻ + Ge(SiH3)3 → Ge(SiH3)2⁻ + SiH3 (X = SiH3, silyl)", "ωB97M-V": 0.38, "PBE0-D3(BJ)": 0.37, "r²SCAN-D4": 0.25, "B2GP-PLYP-D3(BJ)": 0.48, "CCSD(T)": 0.38}, {"member": "e⁻ + GeF3 → GeF2⁻ + F (X = F)", "ωB97M-V": 2.06, "PBE0-D3(BJ)": 2.02, "r²SCAN-D4": 2.19, "B2GP-PLYP-D3(BJ)": 2.13, "CCSD(T)": 2.16}, {"member": "e⁻ + GeCl3 → GeCl2⁻ + Cl (X = Cl)", "ωB97M-V": 0.47, "PBE0-D3(BJ)": 0.55, "r²SCAN-D4": 0.6, "B2GP-PLYP-D3(BJ)": 0.49, "CCSD(T)": 0.45}, {"member": "e⁻ + GeBr3 → GeBr2⁻ + Br (X = Br)", "ωB97M-V": -0.24, "PBE0-D3(BJ)": -0.04, "r²SCAN-D4": 0.01, "B2GP-PLYP-D3(BJ)": -0.1, "CCSD(T)": -0.22}, {"member": "e⁻ + GeI3 → GeI2⁻ + I (X = I)", "ωB97M-V": -0.95, "PBE0-D3(BJ)": -0.69, "r²SCAN-D4": -0.7, "B2GP-PLYP-D3(BJ)": -0.71, "CCSD(T)": -0.91}, {"member": "e⁻ + Ge(NMe2)3 → Ge(NMe2)2⁻ + NMe2 (X = NMe2, dimethylamido)", "ωB97M-V": 0.97, "PBE0-D3(BJ)": 0.94, "r²SCAN-D4": 0.86, "B2GP-PLYP-D3(BJ)": 1.08}, {"member": "e⁻ + Ge(OH)3 → Ge(OH)2⁻ + OH (X = OH, hydroxo)", "ωB97M-V": 1.95, "PBE0-D3(BJ)": 1.94, "r²SCAN-D4": 1.99, "B2GP-PLYP-D3(BJ)": 2.03, "CCSD(T)": 2.03}, {"member": "e⁻ + Ge(OMe)3 → Ge(OMe)2⁻ + OCH3 (X = OMe, methoxo)", "ωB97M-V": 1.19, "PBE0-D3(BJ)": 1.13, "r²SCAN-D4": 1.16, "B2GP-PLYP-D3(BJ)": 1.35, "CCSD(T)": 1.34}, {"member": "e⁻ + Ge(OEt)3 → Ge(OEt)2⁻ + OEt (X = OEt, ethoxo)", "note": "OEt keeps 1 imaginary mode, of up to 64i cm⁻¹, which pushing the atoms that way didn't remove.", "ωB97M-V": 1.14, "PBE0-D3(BJ)": 1.08, "r²SCAN-D4": 1.11, "B2GP-PLYP-D3(BJ)": 1.33}, {"member": "e⁻ + Ge(SH)3 → Ge(SH)2⁻ + SH (X = SH, sulfanyl)", "ωB97M-V": 0.39, "PBE0-D3(BJ)": 0.49, "r²SCAN-D4": 0.47, "B2GP-PLYP-D3(BJ)": 0.46, "CCSD(T)": 0.37}], "agreement": {"margin": 0.05, "all methods": {"on_each_member's_sign": {"agree": 13, "disagree": 0, "too_close_to_tell": 1}, "on_each_pair's_order": {"agree": 78, "disagree": 1, "too_close_to_tell": 12}}, "PBE0-D3(BJ) against ωB97M-V": {"on_each_member's_sign": {"agree": 13, "disagree": 0, "too_close_to_tell": 1}, "on_each_pair's_order": {"agree": 86, "disagree": 0, "too_close_to_tell": 5}, "mean_difference": 0.025, "mean_absolute_difference_as_percent_of_the_mean_size": 6.2, "mean_absolute_difference_in_changes_between_members_as_percent_of_their_mean_size": 11.1}, "r²SCAN-D4 against ωB97M-V": {"on_each_member's_sign": {"agree": 13, "disagree": 0, "too_close_to_tell": 1}, "on_each_pair's_order": {"agree": 82, "disagree": 1, "too_close_to_tell": 8}, "mean_difference": -0.00286, "mean_absolute_difference_as_percent_of_the_mean_size": 11.8, "mean_absolute_difference_in_changes_between_members_as_percent_of_their_mean_size": 19.4}, "B2GP-PLYP-D3(BJ) against ωB97M-V": {"on_each_member's_sign": {"agree": 14, "disagree": 0}, "on_each_pair's_order": {"agree": 79, "disagree": 0, "too_close_to_tell": 12}, "mean_difference": 0.0964, "mean_absolute_difference_as_percent_of_the_mean_size": 8.9, "mean_absolute_difference_in_changes_between_members_as_percent_of_their_mean_size": 8.2}, "CCSD(T) against ωB97M-V": {"on_each_member's_sign": {"agree": 12, "disagree": 0}, "on_each_pair's_order": {"agree": 59, "disagree": 0, "too_close_to_tell": 7}, "mean_difference": 0.035, "mean_absolute_difference_as_percent_of_the_mean_size": 4.1, "mean_absolute_difference_in_changes_between_members_as_percent_of_their_mean_size": 5.8}}}]}